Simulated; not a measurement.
{"material": "amorphous Ca₀.₆Si₀.₄O₁.₄ on Si", "family": "amorphous insulators on silicon, germanium and other cubic channels", "design": {"channel": "Si", "host": "Ca", "guest": "Si", "share": 0.4, "nitrogen": 0}, "what": "one cell of amorphous Ca₀.₆Si₀.₄O₁.₄", "formula": "Ca28O66Si19", "method": "Quenched from the melt with the learned potential PET-MAD, which also gave the vibrations, and relaxed with its cell in r²SCAN (our DFT code). The gap with vibrations is from one snapshot, so its difference from the gap at rest is noisy. A gap is at Γ. It passes over one filled level for every 20 anions, and up to as many empty ones that are spread over fewer than ten atoms. The optical permittivity is from r²SCAN in VASP.", "check_against_measurements": {"summary": "This method failed its check, against internal photoemission from one group on 12 channels and photoemission from seven groups on silicon. Between channels, a change in the insulator's conduction edge over the channel's valence edge was 0.68 eV off (root mean square), where 0.5 was allowed and predicting no change gives 0.70. A change of insulator was 0.69 eV off for electrons, against 0.64, and 0.87 for holes, against 0.92. Without silica, both were about twice as far off as predicting no change. Against internal photoemission, the conduction edges of insulators other than silica lay 0.5 eV too low on silicon, on average, and 0.5 eV too high on germanium. Barriers for holes were 0.7 eV too high on average, and Al₂O₃'s and HfO₂'s on silicon 0.9 to 2.3 eV too high. Nine of the alloy channels weren't compared, SiGe among them. The channel's gap, which the barrier for electrons subtracts, is unchecked, as are the density, the permittivity and the bonds.", "properties": {}}, "caveats": ["By our own rule, a cell is partly crystallised if its cations' strongest Bragg peak is over half a perfect crystal's. Glassy ones have 0.15 to 0.4 of it, and some lie between.", "The hybrid's gaps of these glasses can miss those of real films by about 2 eV either way. Silica's is 9.9 eV against a measured 8.9 (Afanas'ev and Stesmans, 2000)."], "quench_ps": 13.8, "partly_crystallised": false, "density_g_cm3": 2.795, "optical_permittivity_zz": 2.706, "gap_ev": {"r2scan": 4.415, "hse06": 5.482, "dielectric_dependent_pbe0": 7.361, "dielectric_dependent_pbe0_with_vibrations": 6.787}, "cations": {"Ca": {"anions_around": 5.893, "median_bond_angstrom": 2.381}, "Si": {"anions_around": 4.0, "median_bond_angstrom": 1.631}}, "largest_force_left_ev_angstrom": 0.024, "structure_from_learned_potential": {"lattice_angstrom": [[11.839, 0.0, 0.0], [0.0, 11.839, 0.0], [0.0, 0.0, 11.839]], "sites_fractional": [["Si", 0.9, 0.9381, 0.0685], ["Ca", 0.9085, 0.4498, 0.9017], ["Ca", 0.826, 0.5406, 0.6394], ["Ca", 0.3971, 0.7626, 0.7028], ["Ca", 0.5585, 0.6475, 0.4625], ["O", 0.5063, 0.195, 0.4024], ["O", 0.3077, 0.382, 0.2554], ["O", 0.0721, 0.3449, 0.9091], ["Ca", 0.0155, 0.4941, 0.4165], ["Si", 0.6779, 0.7646, 0.6875], ["O", 0.6841, 0.0971, 0.7519], ["O", 0.5993, 0.0584, 0.5453], ["Ca", 0.0932, 0.1702, 0.5122], ["O", 0.2377, 0.1023, 0.6164], ["O", 0.8938, 0.184, 0.8203], ["O", 0.0457, 0.9823, 0.6421], ["O", 0.5154, 0.7856, 0.852], ["O", 0.5664, 0.7781, 0.6122], ["O", 0.539, 0.4866, 0.3324], ["Ca", 0.0875, 0.8037, 0.5513], ["O", 0.33, 0.3815, 0.4859], ["Si", 0.5779, 0.5341, 0.7152], ["Ca", 0.4853, 0.2994, 0.2438], ["Ca", 0.1631, 0.6731, 0.2559], ["O", 0.1363, 0.1734, 0.1164], ["O", 0.465, 0.8605, 0.05], ["Si", 0.2344, 0.6418, 0.9861], ["O", 0.8566, 0.4275, 0.2023], ["O", 0.3245, 0.7343, 0.9338], ["Ca", 0.8519, 0.0037, 0.758], ["O", 0.4994, 0.627, 0.0247], ["Si", 0.33, 0.7731, 0.3986], ["Ca", 0.3896, 0.0007, 0.5445], ["O", 0.1547, 0.6109, 0.8767], ["O", 0.2915, 0.528, 0.0335], ["O", 0.1989, 0.5302, 0.3927], ["O", 0.9738, 0.6075, 0.2589], ["Si", 0.4786, 0.166, 0.0298], ["O", 0.0713, 0.2638, 0.7041], ["Si", 0.5727, 0.1007, 0.6759], ["O", 0.2756, 0.3286, 0.8195], ["Ca", 0.4272, 0.5609, 0.1943], ["O", 0.8911, 0.8296, 0.4061], ["Ca", 0.346, 0.1575, 0.7791], ["Ca", 0.418, 0.9441, 0.2148], ["O", 0.6065, 0.1487, 0.978], ["O", 0.822, 0.9605, 0.1795], ["O", 0.5965, 0.4333, 0.8046], ["O", 0.0728, 0.0641, 0.3002], ["Ca", 0.9947, 0.7069, 0.949], ["Ca", 0.2262, 0.346, 0.0735], ["O", 0.6795, 0.3046, 0.2007], ["O", 0.6741, 0.6344, 0.7455], ["O", 0.398, 0.8927, 0.3967], ["O", 0.031, 0.9855, 0.0912], ["O", 0.9478, 0.6407, 0.5121], ["Ca", 0.8831, 0.0141, 0.3491], ["Si", 0.1449, 0.3478, 0.7933], ["O", 0.871, 0.2161, 0.1226], ["O", 0.5118, 0.2231, 0.6775], ["O", 0.702, 0.2487, 0.4776], ["O", 0.1506, 0.7086, 0.0684], ["O", 0.358, 0.712, 0.2766], ["O", 0.1607, 0.6686, 0.6608], ["O", 0.77, 0.3679, 0.9959], ["Si", 0.1762, 0.9974, 0.6891], ["Si", 0.6243, 0.1364, 0.433], ["O", 0.6935, 0.0659, 0.343], ["Ca", 0.2823, 0.9405, 0.9726], ["Ca", 0.4365, 0.4597, 0.9092], ["Ca", 0.6895, 0.2687, 0.8486], ["O", 0.1309, 0.322, 0.3973], ["O", 0.9656, 0.6046, 0.7772], ["O", 0.909, 0.2007, 0.3921], ["O", 0.135, 0.4637, 0.7145], ["O", 0.7529, 0.6533, 0.3869], ["O", 0.8981, 0.8031, 0.0623], ["Ca", 0.0202, 0.2573, 0.2479], ["Si", 0.9311, 0.2626, 0.7186], ["Ca", 0.5075, 0.3452, 0.5295], ["Si", 0.1282, 0.047, 0.1758], ["O", 0.443, 0.5668, 0.7189], ["O", 0.6153, 0.502, 0.5847], ["O", 0.491, 0.1177, 0.1597], ["Si", 0.465, 0.7469, 0.9716], ["O", 0.8922, 0.2037, 0.5991], ["O", 0.1882, 0.0258, 0.8232], ["O", 0.7814, 0.7429, 0.592], ["O", 0.1934, 0.7889, 0.4021], ["O", 0.7258, 0.8609, 0.7687], ["O", 0.2416, 0.9757, 0.1581], ["Ca", 0.7168, 0.4521, 0.3428], ["Ca", 0.6944, 0.1064, 0.1539], ["Ca", 0.2877, 0.5438, 0.5782], ["Si", 0.0992, 0.5919, 0.7516], ["O", 0.4772, 0.0118, 0.7211], ["O", 0.8667, 0.3807, 0.7307], ["O", 0.3952, 0.0907, 0.9517], ["O", 0.253, 0.8893, 0.6496], ["O", 0.857, 0.4025, 0.4823], ["O", 0.8649, 0.9997, 0.9534], ["Ca", 0.5883, 0.9597, 0.8786], ["Ca", 0.8406, 0.7503, 0.2306], ["O", 0.0723, 0.4288, 0.1657], ["O", 0.3751, 0.695, 0.5035], ["Ca", 0.9969, 0.1544, 0.9745], ["Si", 0.8394, 0.2672, 0.4863], ["Si", 0.7897, 0.3276, 0.1229], ["Si", 0.8426, 0.7194, 0.4708], ["Si", 0.2466, 0.3996, 0.3779], ["Si", 0.9653, 0.5108, 0.1611], ["O", 0.9289, 0.5653, 0.0438], ["O", 0.436, 0.2993, 0.0377]]}, "structure_after_r2scan": {"lattice_angstrom": [[11.262, -0.045, -0.394], [-0.045, 11.759, 0.58], [-0.394, 0.58, 12.207]], "sites_fractional": [["Si", 0.8616, 0.9494, 0.0729], ["Ca", 0.8207, 0.4838, 0.8793], ["Ca", 0.8475, 0.5124, 0.6174], ["Ca", 0.4371, 0.7888, 0.7393], ["Ca", 0.5764, 0.6458, 0.4697], ["O", 0.4898, 0.1768, 0.4139], ["O", 0.3093, 0.3747, 0.2691], ["O", 0.0902, 0.331, 0.9182], ["Ca", 0.017, 0.5082, 0.3732], ["Si", 0.7227, 0.7437, 0.6815], ["O", 0.7083, 0.0693, 0.7651], ["O", 0.6237, 0.0499, 0.5574], ["Ca", 0.1041, 0.1977, 0.5465], ["O", 0.2585, 0.1023, 0.6237], ["O", 0.9383, 0.1472, 0.8216], ["O", 0.0586, 0.9854, 0.6273], ["O", 0.5764, 0.7829, 0.8983], ["O", 0.5951, 0.7917, 0.6414], ["O", 0.5391, 0.4878, 0.3607], ["Ca", 0.0866, 0.8127, 0.5326], ["O", 0.3285, 0.4017, 0.4964], ["Si", 0.5856, 0.5294, 0.7298], ["Ca", 0.4688, 0.2751, 0.2392], ["Ca", 0.148, 0.7363, 0.2303], ["O", 0.1291, 0.1725, 0.1281], ["O", 0.4746, 0.8833, 0.0486], ["Si", 0.2422, 0.6575, 0.9727], ["O", 0.8242, 0.4545, 0.1689], ["O", 0.3634, 0.7304, 0.9381], ["Ca", 0.8818, 0.0027, 0.7113], ["O", 0.548, 0.6657, 0.1018], ["Si", 0.3359, 0.7791, 0.3976], ["Ca", 0.3987, 0.0093, 0.5307], ["O", 0.1489, 0.6683, 0.8614], ["O", 0.2871, 0.5308, 0.0157], ["O", 0.2086, 0.5457, 0.3478], ["O", 0.959, 0.6268, 0.2132], ["Si", 0.434, 0.1656, 0.029], ["O", 0.0718, 0.2994, 0.7061], ["Si", 0.5919, 0.083, 0.6818], ["O", 0.2955, 0.3064, 0.8116], ["Ca", 0.4082, 0.5691, 0.2266], ["O", 0.8953, 0.8402, 0.4419], ["Ca", 0.3619, 0.1323, 0.7927], ["Ca", 0.4139, 0.9332, 0.2152], ["O", 0.5431, 0.1555, 0.9469], ["O", 0.8036, 0.9237, 0.192], ["O", 0.6057, 0.4298, 0.8305], ["O", 0.0613, 0.0422, 0.2936], ["Ca", 0.9514, 0.7354, 0.9004], ["Ca", 0.2079, 0.3546, 0.0816], ["O", 0.6557, 0.3123, 0.1865], ["O", 0.7041, 0.6159, 0.7554], ["O", 0.4051, 0.9016, 0.398], ["O", 0.9996, 0.9983, 0.0838], ["O", 0.9509, 0.6239, 0.485], ["Ca", 0.8781, 0.0061, 0.348], ["Si", 0.1609, 0.3477, 0.8088], ["O", 0.8616, 0.2191, 0.173], ["O", 0.5423, 0.2121, 0.6776], ["O", 0.7022, 0.2458, 0.4627], ["O", 0.1748, 0.7332, 0.0511], ["O", 0.3624, 0.7401, 0.2742], ["O", 0.1477, 0.6632, 0.6442], ["O", 0.7842, 0.3291, 0.9946], ["Si", 0.1985, 0.9801, 0.6758], ["Si", 0.6229, 0.1277, 0.4372], ["O", 0.6817, 0.0651, 0.3456], ["Ca", 0.2613, 0.9202, 0.9846], ["Ca", 0.415, 0.4376, 0.8991], ["Ca", 0.6782, 0.2478, 0.8428], ["O", 0.1287, 0.3372, 0.4049], ["O", 0.9618, 0.5837, 0.7639], ["O", 0.9259, 0.1834, 0.4191], ["O", 0.1802, 0.4828, 0.7656], ["O", 0.7494, 0.6696, 0.3566], ["O", 0.8546, 0.8311, 0.0169], ["Ca", 0.0358, 0.2428, 0.2698], ["Si", 0.9349, 0.2554, 0.7339], ["Ca", 0.5147, 0.3464, 0.5204], ["Si", 0.1108, 0.0384, 0.1736], ["O", 0.4526, 0.5792, 0.7372], ["O", 0.6096, 0.4936, 0.6077], ["O", 0.481, 0.1106, 0.1538], ["Si", 0.4984, 0.7591, 0.0037], ["O", 0.8901, 0.2073, 0.6138], ["O", 0.2189, 0.9716, 0.8074], ["O", 0.767, 0.6939, 0.5655], ["O", 0.1931, 0.7906, 0.3963], ["O", 0.8263, 0.8146, 0.7424], ["O", 0.2147, 0.9477, 0.1643], ["Ca", 0.713, 0.4527, 0.3232], ["Ca", 0.682, 0.1017, 0.1569], ["Ca", 0.2988, 0.5557, 0.5942], ["Si", 0.1027, 0.6006, 0.7542], ["O", 0.4898, 0.9955, 0.7273], ["O", 0.8451, 0.3555, 0.752], ["O", 0.3248, 0.0979, 0.9759], ["O", 0.2707, 0.8825, 0.6224], ["O", 0.865, 0.3963, 0.4664], ["O", 0.7826, 0.0512, 0.0061], ["Ca", 0.6203, 0.9673, 0.911], ["Ca", 0.7651, 0.7277, 0.1677], ["O", 0.0486, 0.4274, 0.1632], ["O", 0.3921, 0.6889, 0.4952], ["Ca", 0.9588, 0.1927, 0.9991], ["Si", 0.8468, 0.2598, 0.4864], ["Si", 0.7792, 0.3283, 0.1266], ["Si", 0.8439, 0.7135, 0.4521], ["Si", 0.2501, 0.4132, 0.3788], ["Si", 0.9502, 0.5249, 0.1314], ["O", 0.9208, 0.5756, 0.0062], ["O", 0.4028, 0.299, 0.0475]]}, "run_times": ["r²SCAN and HSE06 on the channel's crystal in our DFT code (8 atoms): 26 s on 16 vCPUs (Intel Xeon).", "melt, quench and vibrations of the glass with PET-MAD, 6 runs (113 atoms): 1,828 to 2,548 s each on 4 vCPUs (AMD EPYC).", "r²SCAN relaxation of the glass in our DFT code, 6 runs (113 atoms): 233 to 663 s each on 16 vCPUs (AMD EPYC, Intel Xeon).", "levels of the glass in our DFT code, once with HSE06 and twice with dielectric-dependent PBE0, 6 runs (113 atoms): 206 to 513 s each on 16 vCPUs (AMD EPYC, Intel Xeon).", "melt and quench of the insulator on the channel with PET-MAD, 10 runs (229 atoms): 479 to 1,027 s each on 16 vCPUs (Intel Xeon).", "r²SCAN relaxation of the stack in our DFT code, 10 runs (229 atoms): 150 to 307 s each on 16 vCPUs (AMD EPYC, Intel Xeon)."]}